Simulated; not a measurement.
{"formula": "Rb5KF6", "space_group": "C2/m", "property": "effective masses", "method": {"name": "r²SCAN without spin–orbit coupling or phonons, as the bare bands' conductivity masses, averaged over each edge's carriers at 300 K", "program": "The DFT code and BoltzTraP2 26.3.1", "known_error": "We have no test on bands as narrow as its holes', whose masses depend strongly on the functional, and whose real carriers often hop as small polarons, while in our tests the electrons' masses of 12 semiconductors were 8% off HSE06's."}, "notes": ["A carrier's mass is the harmonic mean over directions.", "The distance to the next band is the least at one k-point, among the states within 0.1 eV of the edge.", "Coordinates of k are in the reciprocal axes of the conventional cell.", "The remaining notes are on the crystal's structure and ground state.", "The gap of a halide in r²SCAN is typically 25 to 35% too narrow, by our tests."], "caution": "Some of these results are doubtful; see the notes after them.", "structure": {"cell": {"a": 6.842, "b": 11.848, "c": 6.838, "beta": 109.49}, "sites": [["Rb", "2a", 0, 0, 0], ["Rb", "4g", 0, 0.3327, 0], ["Rb", "4h", 0, 0.1666, 0.5], ["K", "2d", 0, 0.5, 0.5], ["F", "4i", 0.2583, 0, 0.7448], ["F", "8j", 0.2435, 0.3382, 0.745]], "relaxed_in": "r²SCAN", "starting_structure": "a calculated one from the Alexandria database"}, "values": {"electron_mass_mₑ": 0.5, "electron_density_of_states_mass_mₑ": 0.49, "effective_density_of_conduction_states_at_300_K_per_cm3": 8.6e+18, "conduction_bottom_at": "Γ", "distance_to_the_next_conduction_band_eV": 2.18, "hole_mass_mₑ": 7.7, "hole_masses_by_direction_mₑ": {"at 2° from [10−1]": 3.6, "along b": 18, "at 2° from [101]": 18}, "hole_density_of_states_mass_mₑ": 26, "effective_density_of_valence_states_at_300_K_per_cm3": 3.3e+21, "valence_top_at": "zone-boundary point k = (0, 1, 0)", "distance_to_the_next_valence_band_eV": 0.0}, "ground_state": {"method": "r²SCAN", "program": "dft", "energy_above_hull_meV_per_atom": 4, "magnetic_order": "none"}, "notes_on_the_results": {"notes": ["The interpolation failed our checks on a uniform k-mesh of 216 points, so these masses are from one of 576, with any finer points near the band edges.", "A check of the slopes at some points suggests that the interpolation makes the holes about 9% too heavy."]}, "run_times": {"this_property": ["r²SCAN single point with band energies, 11 runs (12 atoms, 36 k-points): from 8 s (bands at 68 k-points) to 76 s (bands at 797 k-points) on 16 vCPUs (Intel Xeon), summing to 4.5 min.", "r²SCAN single point with band energies, 2 runs (12 atoms, 36 k-points, bands at 1 k-point): 9 to 10 s each on 4 vCPUs (Intel Xeon).", "BoltzTraP2, band interpolation and Boltzmann transport (12 atoms, 18 bands, 600 irreducible k-points): 12 s on 4 vCPUs (AMD EPYC).", "BoltzTraP2, band interpolation and Boltzmann transport (12 atoms, 18 bands, 2,160 irreducible k-points): 4.6 min on 32 vCPUs (AMD EPYC).", "Together these used 3.7 vCPU-hours."]}}